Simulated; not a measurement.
{"material": "amorphous SiO₂/largely crystalline HfO₂ with an oxide layer of 50% Bi and 50% Ge", "family": "dipole layers between amorphous silica and largely crystalline hafnia", "design": {"dopant": "Ge", "codopant": "Bi", "share": 50}, "added_cations_1e14_per_cm2": {"Bi": 3.63, "Ge": 3.63}, "method": "Learned potentials made this structure. NEP89 quenched the two films, and PET-MAD relaxed them, and then, with every mass set to 25 u, melted the middle of the stack at 5000 K, held it at 3200 K for 4.5 ps, cooled it to 1400 K in 9 ps and then to 100 K, and relaxed it. r²SCAN at 500 eV (PAW, Γ point, dipole correction) then relaxed it for up to 12 steps, towards 0.12 eV/Å. Atoms tagged 0 stayed where the potentials put them, and those tagged 2 moved as one body. The undoped stacks' and crystalline oxides' values were calculated beforehand in the DFT code, with the same PAW files. A threshold shift is the vacuum step of a blank, which is the same stack with a layer of HfO₂, less this stack's.", "check_against_measurements": "This method missed its check: for six elements, differences between mean shifts were 0.32 V off, where 0.25 was allowed and predicting no change gives 0.44. That supports a large change's direction, and not its size. The other quantities are unchecked. No measured shift was compared for Bi. No measured shift was compared for Ge.", "limits": "There is no silicon channel, gate metal or fixed charge, and the layer was put at the interface by hand. The potentials have no explicit long-range electrostatics. PET-MAD's energies favour large dipoles more than r²SCAN's do, so it probably exaggerates differences between layers. The slab's free faces can set its gap. The melt's height is fixed by an assumed volume for each oxide, which the added thickness mostly repeats.", "note": "This is one small glass. Its step scatters from glass to glass by 0.6 to 1.2 V, depending on the layer, so only the mean of many is a prediction. A state's shares are as the DFT code divides it among the atoms, and another division would give other shares.", "zero_of_the_shifts": "The blank only adds HfO₂ to HfO₂, which should shift nothing, yet its vacuum step lies 0.26 ± 0.05 V from that of the stack with no layer, for an unknown cause. So the zero of these shifts is unsure by about that much, and those from the blank were mostly more negative than the measured ones.", "threshold_shift_of_all_cells_V": {"mean": -0.493, "standard_error": 0.067, "cells": 128, "mean_from_the_stack_with_no_layer": -0.228}, "r2SCAN": {"vacuum_step_hafnia_less_silica_eV": -0.183, "slab_gap_eV": 2.36, "highest_filled_state_shares": {"O": 0.94, "Si": 0.0, "Hf": 0.02, "Ge": 0.01, "Bi": 0.03}, "lowest_empty_state_shares": {"O": 0.39, "Si": 0.02, "Hf": 0.0, "Ge": 0.01, "Bi": 0.58}, "threshold_shift_V": -1.182, "largest_force_left_eV_per_angstrom": 0.164, "dopants": {"Bi": {"effective_coordination_number": 3.55, "oxygen_bond_angstrom": 2.169, "share_of_its_oxygens_on_Si": 0.47, "share_of_its_oxygens_on_Hf": 0.33}, "Ge": {"effective_coordination_number": 4.43, "oxygen_bond_angstrom": 1.798, "share_of_its_oxygens_on_Si": 0.38, "share_of_its_oxygens_on_Hf": 0.44}}, "Si_O_Si_bridges": 42, "oxygens_on_one_Si": 12, "O_O_bonds": 0}, "structure_from_the_learned_potentials": {"cell_angstrom": [10.5, 10.5, 29.0], "elements": "O O O O O Si Si O Si Si Si Si O O O O O O Si O O O Si O Si Si O Si Si O O O O O O Si O O O O Si O O O O Si Si Si O O O Si Si Si O O O O O O O Si O O O Si O O Si Si O O Hf O O O Hf Hf O O O O Hf O O Hf O O Hf O Hf O O O Hf O O O O O Hf Hf O O O O O O O Hf O O O O O O O Hf Hf Hf Hf O O O O O Hf O O Hf Hf O O Hf Hf O O Hf Hf O Hf Hf O O Ge O O Ge O O O Bi Ge O Bi O O Ge O Bi O O Bi O O O", "tags": "0001110111010010110000111011001110100011000101001010110000100111100011111221121121211121112222111222211222222112111211222111222222121121121112211111111111111111111111", "positions_angstrom": [[0.65, 7.372, 8.484], [7.923, 1.244, 8.712], [8.606, 9.774, 5.699], [5.225, 5.659, 12.947], [0.362, 1.007, 11.186], [8.029, 6.615, 9.83], [7.054, 9.508, 6.142], [6.865, 6.627, 10.899], [7.972, 2.841, 9.043], [9.45, 7.67, 13.975], [3.577, 5.791, 7.074], [3.596, 2.371, 12.632], [9.646, 9.429, 8.007], [1.666, 3.479, 5.147], [8.899, 8.002, 9.989], [0.365, 2.667, 7.245], [0.442, 7.377, 13.392], [2.612, 8.88, 13.088], [6.63, 6.561, 6.877], [2.725, 1.775, 6.769], [2.504, 6.864, 6.475], [7.392, 6.573, 8.322], [3.71, 5.216, 12.809], [0.577, 9.255, 10.275], [10.164, 4.246, 10.452], [6.426, 0.661, 8.45], [5.479, 0.915, 9.742], [1.958, 7.63, 13.876], [10.016, 9.482, 6.439], [9.395, 3.806, 5.375], [9.27, 2.969, 9.97], [9.22, 5.5, 10.064], [4.942, 2.467, 11.732], [0.58, 0.2, 6.256], [9.688, 1.463, 13.279], [1.262, 1.297, 7.259], [8.175, 3.65, 7.688], [7.003, 2.709, 5.448], [6.56, 3.268, 9.756], [1.153, 4.214, 9.797], [0.353, 3.848, 6.099], [1.536, 0.612, 8.687], [5.041, 6.431, 7.166], [3.833, 3.238, 9.517], [3.737, 4.37, 6.328], [3.629, 9.942, 12.367], [5.783, 1.675, 5.758], [3.136, 2.977, 5.763], [10.372, 3.94, 12.041], [4.432, 2.27, 5.03], [2.24, 2.502, 11.754], [7.929, 3.869, 6.101], [2.776, 4.49, 9.811], [1.438, 0.14, 10.247], [6.676, 9.743, 7.715], [6.801, 7.912, 5.972], [5.627, 1.62, 7.392], [6.175, 0.134, 5.316], [3.588, 3.725, 13.544], [0.434, 5.36, 6.715], [0.163, 8.031, 6.022], [10.203, 8.472, 9.173], [2.853, 10.403, 10.96], [9.011, 9.095, 13.25], [3.608, 0.874, 13.304], [0.928, 6.899, 6.928], [2.892, 5.455, 8.506], [7.207, 5.324, 5.99], [5.159, 2.498, 10.137], [1.858, 9.431, 16.231], [3.201, 5.148, 11.242], [1.96, 7.969, 15.474], [10.241, 2.554, 18.628], [1.518, 0.236, 21.957], [10.263, 8.341, 23.967], [3.354, 9.936, 16.415], [6.614, 7.953, 18.195], [3.266, 1.653, 22.44], [1.375, 9.088, 17.799], [10.195, 1.339, 20.306], [6.767, 0.283, 23.912], [3.28, 1.37, 20.318], [10.264, 6.901, 22.443], [9.519, 7.697, 15.634], [9.662, 4.891, 15.648], [8.514, 5.159, 19.806], [5.014, 8.016, 22.153], [3.106, 9.313, 20.019], [1.513, 0.048, 19.894], [4.827, 1.212, 18.265], [5.015, 9.489, 23.542], [8.526, 5.487, 21.958], [3.265, 0.283, 23.913], [8.512, 8.013, 22.156], [3.2, 2.637, 18.564], [8.844, 0.422, 15.366], [1.39, 3.878, 18.153], [6.761, 8.342, 23.97], [5.015, 2.767, 22.15], [6.766, 5.532, 23.912], [5.015, 4.238, 23.54], [1.483, 5.206, 19.842], [3.183, 2.556, 16.522], [10.268, 5.532, 23.917], [3.265, 5.534, 23.915], [3.266, 8.343, 23.968], [8.526, 0.236, 21.958], [1.517, 5.486, 21.958], [10.267, 0.281, 23.915], [10.373, 7.799, 18.653], [6.717, 9.334, 19.987], [8.516, 2.764, 22.155], [3.285, 6.648, 20.339], [8.457, 3.576, 18.411], [8.72, 0.892, 18.231], [1.514, 8.014, 22.156], [1.076, 2.455, 14.236], [3.285, 7.778, 18.675], [3.264, 6.904, 22.442], [6.763, 6.903, 22.443], [1.516, 9.488, 23.542], [7.12, 6.603, 16.702], [1.596, 6.596, 18.349], [3.2, 4.143, 19.996], [5.02, 0.24, 21.957], [10.267, 3.092, 23.964], [8.516, 9.487, 23.542], [6.764, 3.093, 23.966], [1.518, 2.764, 22.153], [1.518, 4.238, 23.542], [8.518, 10.224, 19.904], [3.268, 3.092, 23.966], [6.748, 1.34, 20.219], [5.048, 5.241, 19.794], [6.764, 1.654, 22.442], [4.878, 8.99, 18.368], [10.293, 4.055, 20.09], [8.519, 4.238, 23.542], [4.966, 10.409, 19.832], [6.89, 6.615, 19.976], [6.652, 2.643, 18.657], [10.267, 1.651, 22.44], [5.016, 5.489, 21.956], [6.76, 4.122, 20.159], [7.797, 0.466, 16.72], [5.027, 3.754, 18.36], [4.831, 6.539, 18.262], [8.763, 6.202, 16.323], [2.733, 6.223, 13.641], [6.764, 9.601, 16.786], [10.406, 9.291, 20.066], [8.893, 0.083, 11.889], [10.364, 1.269, 15.099], [8.323, 6.601, 13.587], [6.397, 7.375, 12.808], [9.304, 6.131, 18.07], [10.433, 2.418, 16.47], [0.613, 2.415, 12.49], [5.08, 9.375, 12.184], [4.593, 1.081, 16.0], [1.499, 1.358, 18.438], [6.828, 1.941, 16.703], [1.18, 4.101, 15.878], [10.275, 6.63, 20.327], [8.581, 8.659, 18.464], [0.939, 10.402, 15.345]]}, "structure_after_r2SCAN": {"cell_angstrom": [10.5, 10.5, 29.0], "elements": "O O O O O Si Si O Si Si Si Si O O O O O O Si O O O Si O Si Si O Si Si O O O O O O Si O O O O Si O O O O Si Si Si O O O Si Si Si O O O O O O O Si O O O Si O O Si Si O O Hf O O O Hf Hf O O O O Hf O O Hf O O Hf O Hf O O O Hf O O O O O Hf Hf O O O O O O O Hf O O O O O O O Hf Hf Hf Hf O O O O O Hf O O Hf Hf O O Hf Hf O O Hf Hf O Hf Hf O O Ge O O Ge O O O Bi Ge O Bi O O Ge O Bi O O Bi O O O", "tags": "0001110111010010110000111011001110100011000101001010110000100111100011111221121121211121112222111222211222222112111211222111222222121121121112211111111111111111111111", "positions_angstrom": [[0.65, 7.372, 8.484], [7.923, 1.244, 8.712], [8.606, 9.774, 5.699], [5.135, 5.77, 12.959], [0.371, 0.964, 11.189], [8.027, 6.618, 9.834], [7.054, 9.508, 6.142], [6.913, 6.618, 10.955], [7.978, 2.841, 9.042], [9.431, 7.88, 14.182], [3.577, 5.791, 7.074], [3.55, 2.403, 12.539], [9.646, 9.429, 8.007], [1.666, 3.479, 5.147], [8.89, 8.005, 9.977], [0.365, 2.667, 7.245], [0.354, 7.458, 13.528], [2.506, 8.911, 12.994], [6.63, 6.561, 6.877], [2.725, 1.775, 6.769], [2.504, 6.864, 6.475], [7.392, 6.573, 8.322], [3.641, 5.261, 12.793], [0.587, 9.236, 10.264], [10.171, 4.261, 10.416], [6.426, 0.661, 8.45], [5.482, 0.925, 9.74], [1.914, 7.693, 13.877], [10.016, 9.482, 6.439], [9.395, 3.806, 5.375], [9.275, 2.968, 9.968], [9.222, 5.504, 10.017], [4.927, 2.528, 11.691], [0.58, 0.2, 6.256], [9.498, 1.601, 13.109], [1.262, 1.297, 7.259], [8.175, 3.65, 7.688], [7.003, 2.709, 5.448], [6.564, 3.277, 9.737], [1.143, 4.209, 9.731], [0.353, 3.848, 6.099], [1.536, 0.612, 8.687], [5.041, 6.431, 7.166], [3.832, 3.242, 9.469], [3.737, 4.37, 6.328], [3.582, 9.934, 12.32], [5.783, 1.675, 5.758], [3.136, 2.977, 5.763], [10.412, 3.991, 11.999], [4.432, 2.27, 5.03], [2.214, 2.531, 11.64], [7.929, 3.869, 6.101], [2.762, 4.478, 9.798], [1.444, 0.118, 10.234], [6.676, 9.743, 7.715], [6.801, 7.912, 5.972], [5.627, 1.62, 7.392], [6.175, 0.134, 5.316], [3.533, 3.746, 13.471], [0.434, 5.36, 6.715], [0.163, 8.031, 6.022], [10.2, 8.466, 9.173], [2.885, 10.379, 10.878], [8.928, 9.136, 13.239], [3.577, 0.892, 13.172], [0.928, 6.899, 6.928], [2.892, 5.455, 8.506], [7.207, 5.324, 5.99], [5.156, 2.517, 10.104], [1.641, 9.619, 16.065], [3.177, 5.169, 11.21], [2.008, 8.12, 15.444], [9.885, 2.692, 18.437], [1.166, 0.374, 21.731], [9.911, 8.479, 23.741], [2.982, 10.424, 16.095], [6.219, 8.144, 17.949], [2.914, 1.79, 22.214], [1.174, 9.271, 17.618], [9.84, 1.455, 20.087], [6.415, 0.42, 23.686], [2.949, 1.516, 20.097], [9.912, 7.039, 22.217], [9.516, 7.864, 15.846], [9.378, 4.961, 15.609], [8.172, 5.314, 19.598], [4.662, 8.153, 21.927], [2.78, 9.454, 19.843], [1.169, 0.17, 19.671], [4.502, 1.434, 18.05], [4.663, 9.626, 23.316], [8.174, 5.625, 21.731], [2.913, 0.421, 23.687], [8.16, 8.151, 21.929], [2.849, 2.826, 18.414], [8.491, 0.613, 15.121], [1.017, 4.047, 17.944], [6.409, 8.479, 23.744], [4.663, 2.904, 21.924], [6.414, 5.669, 23.686], [4.663, 4.376, 23.314], [1.1, 5.386, 19.628], [2.859, 2.886, 16.369], [9.916, 5.67, 23.691], [2.913, 5.671, 23.689], [2.914, 8.481, 23.742], [8.174, 0.373, 21.731], [1.165, 5.623, 21.732], [9.915, 0.419, 23.689], [9.993, 7.936, 18.293], [6.324, 9.484, 19.729], [8.163, 2.902, 21.929], [2.929, 6.793, 20.116], [8.11, 3.702, 18.235], [8.438, 0.999, 18.002], [1.162, 8.152, 21.93], [1.02, 2.32, 14.128], [2.921, 7.933, 18.467], [2.912, 7.041, 22.216], [6.411, 7.04, 22.217], [1.163, 9.626, 23.316], [6.785, 6.848, 16.433], [1.244, 6.745, 18.109], [2.826, 4.31, 19.802], [4.668, 0.377, 21.731], [9.915, 3.229, 23.738], [8.164, 9.625, 23.316], [6.411, 3.23, 23.74], [1.166, 2.902, 21.927], [1.166, 4.375, 23.316], [8.173, 10.338, 19.68], [2.915, 3.23, 23.74], [6.418, 1.475, 19.998], [4.708, 5.427, 19.586], [6.412, 1.792, 22.215], [4.458, 9.2, 18.065], [9.949, 4.185, 19.894], [8.166, 4.375, 23.316], [4.599, 10.562, 19.591], [6.513, 6.766, 19.772], [6.294, 2.822, 18.494], [9.914, 1.788, 22.214], [4.664, 5.626, 21.73], [6.406, 4.276, 19.971], [7.477, 0.663, 16.509], [4.679, 3.953, 18.169], [4.49, 6.728, 18.05], [8.403, 6.321, 16.066], [2.635, 6.268, 13.59], [6.426, 9.815, 16.582], [10.075, 9.416, 19.742], [8.843, 0.093, 11.834], [10.11, 1.315, 14.94], [8.242, 6.777, 14.044], [6.345, 7.446, 12.831], [8.866, 6.256, 17.874], [10.16, 2.497, 16.26], [0.584, 2.412, 12.415], [5.017, 9.292, 12.199], [4.316, 1.477, 15.807], [1.169, 1.529, 18.252], [6.546, 2.158, 16.522], [0.904, 4.213, 15.738], [9.921, 6.788, 20.062], [8.183, 8.787, 18.279], [0.489, 10.288, 15.15]]}, "run_times": ["melt and quench of 2 cells with the learned potential PET-MAD, 64 runs (166 atoms): 2,166 to 7,622 s each on 4 vCPUs (AMD EPYC, Intel Xeon).", "r²SCAN relaxation, 128 runs (166 atoms): 136 to 1,329 s each on 16 vCPUs (AMD EPYC, Intel Xeon).", "HSE06 single point, 4 runs (166 atoms): 404 to 640 s each on 16 vCPUs (AMD EPYC, Intel Xeon)."]}